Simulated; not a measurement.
{"formula": "GaHTe", "space_group": "Cm", "property": "Bader charges", "method": {"name": "r²SCAN+rVV10, with Bader's analysis of the density", "program": "our DFT code", "known_error": "In our tests on over 100 crystals, our DFT code's and VASP's mean charges of an element differed by 0.01 e in the median, and by about 0.3 e at most, in perchlorates, where our DFT code's match a calculation with all the electrons."}, "notes": ["A Bader charge is not an oxidation state: in a salt it's usually smaller, and in an alloy it also counts how the atoms share the space.", "Our own script averages the atoms' charges, and gives any maximum of the density on a bond between two like atoms of a non-metal or metalloid to those atoms.", "The values leave out spin–orbit coupling.", "The remaining notes are on the crystal's structure and ground state.", "The gap in r²SCAN+rVV10 is typically 20 to 30% too narrow, by our tests.", "With spin–orbit coupling a gap in r²SCAN+rVV10 is usually too narrow, so it needn't be nearer the real one than the gap without."], "values": {"mean_charges_e": {"Ga": 0.5, "H": -0.01, "Te": -0.49}, "mean_basin_volumes_Å3": {"Ga": 19.9, "H": 10.1, "Te": 42.9}}, "structure": {"cell": {"a": 7.041, "b": 4.064, "c": 10.735, "beta": 90.3}, "sites": [["Ga", "2a", 0, 0, 0], ["Ga", "2a", 0.0017, 0, 0.226], ["H", "2a", 0.0431, 0, 0.6246], ["H", "2a", 0.9435, 0, 0.6008], ["Te", "2a", 0.6658, 0, 0.8827], ["Te", "2a", 0.6693, 0, 0.3432]], "relaxed_in": "r²SCAN+rVV10", "starting_structure": "a calculated one from the Open Quantum Materials Database"}, "ground_state": {"method": "r²SCAN+rVV10", "program": "our DFT code", "energy_above_hull_meV_per_atom": 20, "magnetic_order": "none"}, "notes_on_the_results": {"notes": ["The basins leave out 5% of the cell, where the density is under 0.001 electrons per bohr³.", "The remaining notes are on the crystal's structure and ground state.", "The crystal's relaxation began in space group P1 with 6 atoms in the primitive cell, and ended within 0.03 Å of the higher symmetry of space group Cm."]}, "run_times": {"this_property": ["Our DFT code, r²SCAN+rVV10 single point with Bader charges (6 atoms, 270 k-points): 13 s on 16 vCPUs (Intel Xeon)."]}}